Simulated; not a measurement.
{"formula": "La3As2O7Cl", "space_group": "P4_2/mnm", "property": "large polarons", "method": {"name": "r²SCAN, by Fröhlich's model and Feynman's solution of it, from the band masses, the Born charges and the vibrations at Γ", "program": "dft", "known_error": "In our tests on six simple semiconductors and halides, the electrons' coupling lay within 20% of the value that follows from measurements in five (listed by Devreese, arXiv:cond-mat/0004497) and was half of it in CuCl (whose measured phonon we took from memory), and holes, edges of d or f bands and compounds of Pb, Bi or Po weren't tested."}, "notes": ["The remaining notes are on the crystal's structure and ground state.", "The gap in r²SCAN is typically 20 to 30% too narrow, by our tests."], "caution": "Some of these results are doubtful; see the notes after them.", "structure": {"cell": {"a": 13.055, "c": 5.583}, "sites": [["La", "4f", 0.2326, 0.2326, 0], ["La", "8i", 0.051, 0.6369, 0], ["As", "8i", 0.2894, 0.5213, 0], ["O", "4d", 0, 0.5, 0.25], ["O", "8i", 0.2079, 0.4142, 0], ["O", "16k", 0.0862, 0.2769, 0.2633], ["Cl", "4g", 0.1674, 0.8326, 0]], "relaxed_in": "r²SCAN", "starting_structure": "a calculated one from the Materials Project"}, "values": {"electron_frohlich_coupling": null, "electron_polaron_binding_meV": null, "electron_polaron_mass_m_e": null, "hole_frohlich_coupling": null, "hole_polaron_binding_meV": null, "hole_polaron_mass_m_e": null, "mean_longitudinal_polar_phonon_meV": null}, "ground_state": {"method": "r²SCAN", "program": "dft", "energy_above_hull_meV_per_atom": 0, "magnetic_order": "none"}, "notes_on_the_results": {"notes": ["A vibration at Γ is imaginary, at 47i cm⁻¹, so the crystal would distort. That vibration's kinetic energy is 38% La, 36% O and 19% Cl. The model can't be solved with that vibration. ε∞, which doesn't depend on the vibrations, is 3.62."]}, "run_times": {"this_property": ["r²SCAN DFPT Γ-point phonons, permittivity and Born charges with their ground state (52 atoms, 12 k-points, further k-points of its own for the field's response): 4.5 min on 16 vCPUs (Intel Xeon).", "r²SCAN single point with band energies, 3 runs (52 atoms, 12 k-points): from 14 s (bands at 5 k-points) to 47 s (bands at 49 k-points) on 16 vCPUs (Intel Xeon), summing to 77 s.", "Together these used 92 vCPU-minutes."]}}